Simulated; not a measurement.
{"formula": "TiFeRhAl", "space_group": "F-43m", "property": "point defect", "of": {"defect": "Al vacancy"}, "method": {"name": "r²SCAN supercell at one k-point, searched from several starting structures in PBEsol, corrected for its size, and set against HSE06's band edges", "program": "VASP 6.6.1, with our DFT code for the band edges and the permittivity, and pydefect 0.10.1 for the correction"}, "notes": ["HSE06 may make the gap of a non-magnetic compound of Fe far too wide, as it does pyrite's by over 1 eV, so levels may lie nearer one edge or both than is given. The edges' error also passes into the formation energies of charged states, and of those with a shallow or localised carrier.", "The remaining notes are on the crystal's structure and ground state.", "In an intermetallic compound, boride, carbide or silicide of a transition metal, the gap in r²SCAN can be too wide as well as too narrow."], "caution": "Some of these results are doubtful; see the notes after them.", "structure": {"cell": {"a": 5.924}, "sites": [["Ti", "4a", 0, 0, 0], ["Fe", "4c", 0.25, 0.25, 0.25], ["Rh", "4d", 0.75, 0.75, 0.75], ["Al", "4b", 0.5, 0.5, 0.5]], "relaxed_in": "r²SCAN", "starting_structure": "a calculated one from the Open Quantum Materials Database"}, "values": {"host_band_gap_eV": 1.29, "stable_charges": [-2, -3], "further_charges_may_be_stable": true, "transition_levels": [{"charges": "-2/-3", "above_valence_band_eV": null, "below_conduction_band_eV": null}], "formation_energy_with_fermi_level_at_valence_band_top_eV": {"-2": null, "-3": 5.18}, "formation_energy_with_fermi_level_in_mid_gap_eV": 3.24, "growth_for_these_energies": {"favours_the_defect": "most", "chemical_potentials_from_elements_at_0_K_eV": {"Al": -0.85}, "in_equilibrium_with": ["solid TiFe₂ (structure by analogy)", "solid Rh₂TiAl from OQMD"]}, "opposite_growth": {"chemical_potentials_from_elements_at_0_K_eV": {"Al": -0.6}, "in_equilibrium_with": ["solid RhAl from the Materials Project", "solid Ti₂Fe₃Al (structure by analogy)", "solid Ti₈Rh₇Al₁₅ from the Materials Project"], "adds_to_formation_energy_eV": 0.25}}, "ground_state": {"method": "r²SCAN", "program": "our DFT code", "energy_above_hull_meV_per_atom": 0, "magnetic_order": "none"}, "notes_on_the_results": {"notes": ["Charges from +3 to −3 were calculated, in a supercell of 64 atoms whose images lie 10.3 Å apart. There, at one mean-value k-point, away from Γ, VASP relaxed ten defect structures with PBEsol, and then, with r²SCAN, the best at each charge that the defect held. A relaxation stops, often at its first step in the second functional, once it is predicted to gain under 4 meV more in the first or 8 meV in the second, and that gain is counted. One that runs out of steps may have up to 50 meV left. The size correction (after Kumagai and Oba) uses a static permittivity of 54. Across a direct gap of only 0.40 eV that permittivity may be too large, and so the correction too small.", "Aligned by the mean electrostatic potential, HSE06's valence-band top lies 0.39 eV below r²SCAN's, and its conduction-band bottom 0.53 eV above r²SCAN's, whose gap is 0.37 eV with the supercell's settings. Unless it is said below, a deep level stays put while those edges move, so its depth changes by that edge's shift.", "The level (−2/−3) isn't settled: at a charge of −2, not every starting structure settled in the search for a distortion that traps its hole. It isn't known whether the defect can turn positive.", "At a charge of −3, its 4 nearest Fe (at first 2.57 Å away) move by under 0.05 Å on average, its 4 nearest Rh (at first 2.57 Å away) move by under 0.05 Å on average, and its 6 nearest Ti (at first 2.96 Å away) move about 0.05 Å inwards.", "These further numbers aren't settled. With a calculated band mass of 0.55 free-electron masses, a hydrogen-like model would bind the hole at a charge of −2 by roughly 0.023 eV.", "Whether a charge more positive than −2 is stable isn't known, since that turns on an energy that this method can't give.", "These numbers aren't settled, and are only for information. With the Fermi level at the valence-band top, the formation energy came out at 5.14 eV or less at a charge of 0, 5.14 eV or less at −1 and 5.15 eV or less at −2. A bound isn't a run's energy, but that of the next charge with a weakly bound carrier added."], "on_the_method": {"known_error": "This sort of defect wasn't checked systematically, but donors' levels deeper than 0.1 eV were 0.4 eV from measured ones on average, and anion vacancies' 0.6 eV; formation energies were 0.5 eV off for Schottky and Frenkel pairs, nearly all in halides, and a like calculation of neutral oxygen vacancies was 0.8 eV off."}}, "run_times": {"this_property": ["Our DFT code, r²SCAN single point (4 atoms, 6×6×6 k-mesh): 3 s on 4 vCPUs (AMD EPYC).", "Our DFT code, HSE06 single point with band energies (4 atoms, 7×7×7 k-mesh, bands at 3 k-points): 51 s on 16 vCPUs (Intel Xeon).", "Our DFT code, r²SCAN single point with band energies (4 atoms, 7×7×7 k-mesh, bands at 4 k-points): 7 s on 4 vCPUs (Intel Xeon).", "Our DFT code, r²SCAN DFPT Γ-point phonons, permittivity and Born charges with their ground state (4 atoms, 9×9×9 k-mesh, 14×14×14 k-mesh for the density and further k-points of its own for the field's response): 73 s on 4 vCPUs (AMD EPYC).", "pydefect, finite-size charge corrections, 11 runs: 1 to 2 s each on 4 vCPUs (AMD EPYC), summing to 21 s.", "Its runs, timed or not, include those on the perfect crystal, and any on an element, but not those behind its hull of competing phases."]}}